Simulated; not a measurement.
{"formula": "CaF2", "space_group": "Fm-3m", "property": "the electronic and static permittivities, Born charges and optical vibrations at Γ", "method": {"name": "the dielectric response, starting from the crystal as relaxed in r²SCAN0", "program": "our DFT code", "run_in": "r²SCAN0", "as_run": ["Our DFT code calculated the response to a field and the vibrations at Γ by perturbation theory in r²SCAN0, for the relaxed crystal."], "by_quantity": ["birefringence: r²SCAN0, of the electrons alone, at long wavelengths; in size", "refractive index: r²SCAN0, of the electrons alone, at long wavelengths"], "in_general": "Perturbation theory gives the electronic permittivity and, except in most magnets, the Born charges. Where it can't take the ground state's functional, another stands in. Harmonic vibrations give the ions' part. Against measurements, r²SCAN's electronic permittivity was typically 5% off (HSE06's 2%), at worst 31% high or 66% low, and the top frequency 3%. Across 120 crystals, r²SCAN's static permittivity was typically 4% off below 20, and 21% above. Our DFT code gives the electrons' response and force constants. A repeat uses VASP. Our own scripts take slopes where runs give only forces or Berry phases, impose symmetry and sum rules, find the modes, and apply Gonze and Lee's formulas."}, "notes": ["Our DFT code calculated the response to a field and the vibrations at Γ by perturbation theory in r²SCAN0, for the relaxed crystal."], "structure": {"cell": {"a": 5.419}, "sites": [["Ca", "4a", 0, 0, 0], ["F", "8c", 0.25, 0.25, 0.25]], "relaxed_in": "r²SCAN0", "starting_structure": "a measured one from the Crystallography Open Database"}, "values": {"electronic_permittivity": 2.07, "static_permittivity": 6.7, "refractive_index": 1.44, "birefringence": 0, "lowest_optical_vibration_at_Γ_in_cm⁻¹": 271, "highest_vibration_at_Γ_without_the_longitudinal_shift_in_cm⁻¹": 334, "highest_vibration_at_Γ_with_the_longitudinal_shift_in_cm⁻¹": 487}, "notes_on_the_results": {"notes": ["Electronic permittivity ε∞, with the ions held: 2.07. Well below the gap and above the vibrations, the mean gives a refractive index of 1.440.", "Born charges in e, as means over directions: Ca +2.32, F −1.16.", "Static permittivity, with the ions free and the cell held: 6.71. The ions' part comes from the vibration at 271 cm⁻¹, whose kinetic energy is 51% F and 49% Ca.", "Optical vibrations at Γ, without the longitudinal shift, in cm⁻¹: 271* (×3), 334 (×3). Those marked * are infrared-active. The lowest one's kinetic energy is 51% F and 49% Ca, and the highest one's 100% F. With the field that a long polar wave brings, the highest frequency in any direction is 487 cm⁻¹, and that vibration's kinetic energy is 51% F and 49% Ca."]}, "run_times": {"this_calculation": ["Our DFT code, r²SCAN0 DFPT Γ-point phonons with their ground state (3 atoms, 6×6×6 k-mesh): 14 s on 16 vCPUs (Intel Xeon).", "Our DFT code, r²SCAN0 single point (3 atoms, 4×4×4 k-mesh): 2 s on 16 vCPUs (Intel Xeon).", "Our DFT code, r²SCAN0 DFPT permittivity and Born charges with their ground state (3 atoms, 4×4×4 k-mesh): 19 s on 16 vCPUs (Intel Xeon).", "Together these used 9.3 vCPU-minutes."]}}